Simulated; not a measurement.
{"formula": "Cr3Ni2Rh3", "space_group": "Immm", "property": "magnetocrystalline anisotropy and orbital moments", "method": {"name": "r²SCAN with spin–orbit coupling, in the projected form, by second variation, summed by tetrahedra", "program": "dft", "known_error": "On 20 ferromagnetic metals in our tests, given their measured structures and orders, it had the measured easy direction for 16 and the anisotropy constant within a factor of two for 10, but another order can reverse its sign. r²SCAN has no unique form for spins that can tilt. On 60 random magnets with small cells, in the DFT code but with smearing, older PAW data and coarser k-meshes, the spin–orbit part in its multicollinear form, which we trust less, differed from the projected form's by a median of 21%, and had the other sign for 6. In the projected form, second variation came within 10% of self-consistent runs for 56 of the 58 of those that had both."}, "notes": ["The anisotropy is for 0 K, and includes the dipolar energy. We haven't tested the orbital moments against measurements.", "The remaining notes are on the crystal's structure and ground state.", "r²SCAN can give a metal moments that are too large, or that the real one lacks, and can choose the wrong order.", "r²SCAN's large moments on Cr made several metals' volumes over 5% too large in our tests."], "structure": {"cell": {"a": 3.638, "b": 3.739, "c": 14.981}, "sites": [["Cr", "2a", 0, 0, 0], ["Cr", "4j", 0.5, 0, 0.3705], ["Ni", "4i", 0, 0, 0.2514], ["Rh", "2c", 0.5, 0.5, 0], ["Rh", "4j", 0.5, 0, 0.1295]], "relaxed_in": "r²SCAN", "starting_structure": "a calculated one from the Alexandria database"}, "values": {"anisotropy_constant_MJ_per_m3": 0.63, "anisotropy_energy_meV_per_magnetic_atom": 0.13, "easy_axis": "b", "hard_axis": "a", "direction_is_clear_of_the_k_point_error": true, "orbital_moments_μB": {"spins along b": {"Cr1": 0.013, "Cr2": 0.006, "Ni": 0.008, "Rh1": 0.006, "Rh2": 0.021}, "spins along c": {"Cr1": 0.013, "Cr2": 0.01, "Ni": 0.013, "Rh1": 0.001, "Rh2": 0.019}}}, "ground_state": {"method": "r²SCAN", "program": "dft", "energy_above_hull_meV_per_atom": null, "magnetic_order": "antiferromagnetic"}, "notes_on_the_results": {"notes": ["In the calculated order, spins are opposed in all of the Cr1–Cr2 pairs at 2.69 Å and in none of the Cr1–Cr1 pairs at 3.64 Å. An element's sites are numbered as they come in the structure. The real crystal's pattern can be another.", "Spin–orbit coupling is added to the collinear state by second variation. In r²SCAN the spin moments within atomic spheres are Cr1 ±2.67, Cr2 ±2.73, Ni ±0.11, Rh1 ±0.11, Rh2 ±0.04 μB.", "The easiest direction is b. Spins along c cost 0.133 meV per magnetic atom more, and along a, the hardest, 0.443. The barrier between the first two is K = 0.63 MJ/m³, to within about 0.05 from the k-points and how they are summed.", "In meV per magnetic atom, the energy along c less that along b is made of +0.132 from spin–orbit coupling in second variation with smearing, −0.023 from removing the smearing and +0.023 from the dipolar fields between the atoms (without a sample's shape). Half the change in each element's spin–orbit energy is Cr +0.065, Ni −0.003, Rh +0.067. That splits what two elements cause together equally between them, and would add up to the first part if second order were exact.", "Orbital moments are means over a site's atoms, projected on orthogonalised (Löwdin) atomic orbitals, in second variation, and positive where parallel to the atom's spin.", "The dipolar part is summed over the spin density of the run without spin–orbit coupling. It leaves out each atom's field on itself, taking an atom to be all the points that lie nearest to it. With touching spheres as the atoms, it would be +0.024 meV per magnetic atom, in place of +0.023.", "In its projected form, r²SCAN sees the spin density only along the direction that is being tested, so a tilt of the spins away from that direction has no exchange field.", "The finest k-mesh has 5,400 points. The directions' energies are summed on it by tetrahedra, which have no smearing but converge more slowly with the k-mesh. The density, the spin and orbital moments and the elements' shares have a Gaussian smearing of 0.1 eV. The PAW data and the cutoff, of 528 eV, are the defaults of the DFT code.", "The remaining notes are on the crystal's structure and ground state.", "The energy above the hull isn't given."]}, "run_times": {"this_property": ["r²SCAN single point (16 atoms, 200 k-points, spin-polarised): 39 s on 8 vCPUs (Intel Xeon).", "NumPy and SciPy, dipolar sum over the spin density: 6 s on 8 vCPUs (Intel Xeon).", "r²SCAN single point with force-theorem magnetic anisotropy, continued from the converged state, 2 runs (16 atoms, 200 k-points, spin-polarised): 12 min (1,600-point k-mesh for the non-self-consistent bands) and 24 min (5,400-point k-mesh for the non-self-consistent bands) on 8 vCPUs (Intel Xeon).", "Together these used 4.8 vCPU-hours."]}}